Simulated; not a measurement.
{"formula": "BaNiAl6", "space_group": "P4/mmm", "property": "Bader charges", "method": {"name": "r²SCAN, with Bader's analysis of the density", "program": "our DFT code", "known_error": "In our tests on over 100 crystals, our DFT code's and VASP's mean charges of an element differed by 0.01 e in the median, and by about 0.3 e at most, in perchlorates, where our DFT code's match a calculation with all the electrons."}, "notes": ["Sites are numbered by element in the order of the structure's list, and are given only where an element's atoms differ by 0.05 e or more.", "A Bader charge is not an oxidation state: in a salt it's usually smaller, and in an alloy it also counts how the atoms share the space.", "Our own script averages the atoms' charges, and gives any maximum of the density on a bond between two like atoms of a non-metal or metalloid to those atoms.", "Electrons between the atoms, as in an electride, count as an atom's unless the density has a maximum there."], "values": {"mean_charges_e": {"Ba": 1.05, "Ni": -2.72, "Al": 0.28}, "charges_of_unlike_sites_e": {"Al1": -0.78, "Al2": 0.81}, "mean_basin_volumes_Å3": {"Ba": 25.4, "Ni": 27.1, "Al": 17.7}}, "structure": {"cell": {"a": 4.326, "c": 8.47}, "sites": [["Ba", "1a", 0, 0, 0], ["Ni", "1b", 0, 0, 0.5], ["Al", "2h", 0.5, 0.5, 0.1579], ["Al", "4i", 0, 0.5, 0.3454]], "relaxed_in": "r²SCAN", "starting_structure": "a calculated one from the Alexandria database"}, "ground_state": {"method": "r²SCAN", "program": "our DFT code", "energy_above_hull_meV_per_atom": 68, "magnetic_order": "none"}, "run_times": {"this_property": ["Our DFT code, r²SCAN single point with Bader charges (8 atoms, 512 k-points): 14 s on 4 vCPUs (AMD EPYC)."]}}